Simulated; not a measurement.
{"formula": "PrAs", "space_group": "Fm-3m", "property": "formation and cohesive energy", "units": {"formation energy": "eV per atom"}, "notes": ["The measured volume is a single paper's, mostly at room temperature, and other papers' can differ from it by 1 or 2%.", "These energies are for 0 K, without zero-point motion, and without spin–orbit coupling unless their method names it.", "The starting structure is a measured one from the Crystallography Open Database, with 2 atoms in the primitive cell.", "Our PAW files hold the 4f electrons of Pr in the core, as those of a trivalent ion, so its 4f moments and levels are left out unless a method treats that shell by name.", "A method without structure_from relaxed the crystal itself. Its time sums all of its runs on this crystal, with any search of magnetic orders. A method with structure_from starts from that ground state, whose runs its time leaves out, and so does one with relaxed_again_from, which then relaxes the crystal by its own method. Runs on elements and free atoms, which many crystals share, are mostly left out too. Machines differ, so like runs' times can differ severalfold. K-points are counted before symmetry."], "calculated": {"the local density approximation": [{"method": "LDA", "program": "our DFT code", "notes": ["Its PAW files were made for PBE, and in tests two programs' LDA formation energies typically differed by 0.01 eV per atom, and by 0.02 in oxides."], "values": {"formation energy": -1.508}, "volume_above_measured_percent": -2.0, "vCPU_hours": 0.028, "longest_run": "Our DFT code, LDA relaxation (2 atoms, 16×16×16 k-mesh, 4 steps): 10 s on 4 vCPUs (AMD EPYC)"}], "GGAs": [{"method": "AM05", "program": "VASP 6.6.1", "values": {"formation energy": -1.486}, "volume_above_measured_percent": 0.4}, {"method": "BLYP", "program": "our DFT code", "values": {"formation energy": -1.516}, "volume_above_measured_percent": 10.2, "vCPU_hours": 0.041, "longest_run": "Our DFT code, BLYP relaxation (2 atoms, 12×12×12 k-mesh, 6 steps): 8 s on 4 vCPUs (AMD EPYC)"}, {"method": "PBE", "program": "VASP 6.6.1", "values": {"formation energy": -1.51}, "volume_above_measured_percent": 4.5}, {"method": "PBE", "program": "our DFT code", "values": {"formation energy": -1.5}, "volume_above_measured_percent": 4.7, "vCPU_hours": 0.026, "longest_run": "Our DFT code, PBE relaxation (2 atoms, 16×16×16 k-mesh, 4 steps): 10 s on 4 vCPUs (Intel Xeon)"}, {"method": "PBEsol", "program": "our DFT code", "values": {"formation energy": -1.496}, "volume_above_measured_percent": 0.4, "vCPU_hours": 0.024, "longest_run": "Our DFT code, PBEsol relaxation (2 atoms, 16×16×16 k-mesh, 4 steps): 6 s on 4 vCPUs (AMD EPYC)"}, {"method": "PBEsol", "program": "VASP 6.6.1", "values": {"formation energy": -1.507}, "volume_above_measured_percent": 0.2}, {"method": "revPBE", "program": "our DFT code", "values": {"formation energy": -1.466}, "volume_above_measured_percent": 6.7, "vCPU_hours": 0.029, "longest_run": "Our DFT code, revPBE relaxation (2 atoms, 15×15×15 k-mesh, 2 steps): 11 s on 4 vCPUs (Intel Xeon)"}, {"method": "RPBE", "program": "our DFT code", "values": {"formation energy": -1.456}, "volume_above_measured_percent": 7.5, "vCPU_hours": 0.024, "longest_run": "Our DFT code, RPBE relaxation (2 atoms, 12×12×12 k-mesh, 5 steps): 7 s on 4 vCPUs (AMD EPYC)"}], "GGAs with dispersion forces": [{"method": "BEEF-vdW", "program": "VASP 6.6.1", "values": {"formation energy": -1.488}, "volume_above_measured_percent": 5.8}, {"method": "optB86b-vdW", "program": "VASP 6.6.1", "values": {"formation energy": -1.549}, "volume_above_measured_percent": 2.4}, {"method": "optB88-vdW", "program": "VASP 6.6.1", "values": {"formation energy": -1.578}, "volume_above_measured_percent": 4.1}, {"method": "PBE+D3", "program": "our DFT code", "values": {"formation energy": -1.507}, "volume_above_measured_percent": 1.1, "vCPU_hours": 0.028, "longest_run": "Our DFT code, PBE+D3 relaxation (2 atoms, 16×16×16 k-mesh, 4 steps): 7 s on 4 vCPUs (AMD EPYC)"}, {"method": "rev-vdW-DF2", "program": "VASP 6.6.1", "values": {"formation energy": -1.547}, "volume_above_measured_percent": 2.7}, {"method": "revPBE+D3", "program": "our DFT code", "values": {"formation energy": -1.496}, "volume_above_measured_percent": -0.1, "vCPU_hours": 0.029, "longest_run": "Our DFT code, revPBE+D3 relaxation (2 atoms, 16×16×16 k-mesh, 4 steps): 12 s on 4 vCPUs (Intel Xeon)"}, {"method": "rVV10", "program": "VASP 6.6.1", "values": {"formation energy": -1.48}, "volume_above_measured_percent": 6.8}, {"method": "vdW-DF-cx", "program": "VASP 6.6.1", "values": {"formation energy": -1.54}, "volume_above_measured_percent": 1.0}, {"method": "vdW-DF2", "program": "VASP 6.6.1", "values": {"formation energy": -1.525}, "volume_above_measured_percent": 12.8}, {"method": "vdW-DF3-opt2", "program": "VASP 6.6.1", "values": {"formation energy": -1.546}, "volume_above_measured_percent": 2.2}], "meta-GGAs": [{"method": "LAK", "program": "VASP 6.6.1", "values": {"formation energy": -1.638}, "volume_above_measured_percent": 9.2}, {"method": "MS2", "program": "VASP 6.6.1", "values": {"formation energy": -1.571}, "volume_above_measured_percent": 1.7}, {"method": "OFR2", "program": "VASP 6.6.1", "notes": ["In our tests this functional took one or more elements, which it isn't run on, to energies that seem too low by over 0.1 eV per atom. A compound could do the same."], "values": {"formation energy": -1.658}, "volume_above_measured_percent": 1.5}, {"method": "revTPSS", "program": "VASP 6.6.1", "notes": ["In our tests this functional took one or more elements, which it isn't run on, to energies that seem too low by over 0.1 eV per atom. A compound could do the same."], "values": {"formation energy": -1.584}, "volume_above_measured_percent": 2.3}, {"method": "r²SCAN", "program": "our DFT code", "values": {"formation energy": -1.77}, "volume_above_measured_percent": 4.9, "vCPU_hours": 0.051, "longest_run": "Our DFT code, r²SCAN relaxation (2 atoms, 16×16×16 k-mesh, 4 steps): 8 s on 4 vCPUs (AMD EPYC)", "notes_on_the_results": {"notes": ["Its formation energy is from double hcp Pr (space group P6_3/mmc) and black As (space group Cmce, not its usual form)."]}}, {"method": "r²SCAN", "program": "VASP 6.6.1", "values": {"formation energy": -1.779}, "volume_above_measured_percent": 4.7, "notes_on_the_results": {"notes": ["Its formation energy is from double hcp Pr (space group P6_3/mmc) and black As (space group Cmce, not its usual form)."]}}, {"method": "r²SCAN+D3", "program": "our DFT code", "values": {"formation energy": -1.784}, "volume_above_measured_percent": 3.3, "vCPU_hours": 0.041, "longest_run": "Our DFT code, r²SCAN+D3 relaxation (2 atoms, 12×12×12 k-mesh, 4 steps): 12 s on 4 vCPUs (AMD EPYC)"}, {"method": "r²SCAN+D4", "program": "our DFT code", "values": {"formation energy": -1.777}, "volume_above_measured_percent": 4.0, "vCPU_hours": 0.048, "longest_run": "Our DFT code, r²SCAN+D4 relaxation (2 atoms, 16×16×16 k-mesh, 4 steps): 13 s on 4 vCPUs (Intel Xeon)"}, {"method": "r²SCAN+rVV10", "program": "our DFT code", "values": {"formation energy": -1.776}, "volume_above_measured_percent": 3.6, "vCPU_hours": 0.072, "longest_run": "Our DFT code, r²SCAN+rVV10 single point (2 atoms, 1,024 k-points, spin-polarised, light settings): 16 s on 4 vCPUs (Intel Xeon)"}, {"method": "r²SCAN-L", "program": "VASP 6.6.1", "notes": ["In our tests this functional took one or more elements, which it isn't run on, to energies that seem too low by over 0.1 eV per atom. A compound could do the same."], "values": {"formation energy": -1.675}, "volume_above_measured_percent": 4.7}, {"method": "SCAN", "program": "VASP 6.6.1", "values": {"formation energy": -1.706}, "volume_above_measured_percent": 4.1}], "hybrid functionals": [{"method": "B3LYP", "program": "our DFT code", "values": {"formation energy": -1.748}, "volume_above_measured_percent": 8.6, "vCPU_hours": 0.78, "longest_run": "Our DFT code, B3LYP relaxation (2 atoms, 9×9×9 k-mesh, 4 steps): 2.8 min on 16 vCPUs (Intel Xeon)"}, {"method": "HSE06", "program": "our DFT code", "values": {"formation energy": -1.739}, "volume_above_measured_percent": 4.2, "vCPU_hours": 0.48, "longest_run": "Our DFT code, HSE06 relaxation (2 atoms, 9×9×9 k-mesh, 4 steps): 97 s on 16 vCPUs (AMD EPYC)"}, {"method": "HSE06+D3", "program": "our DFT code", "values": {"formation energy": -1.776}, "volume_above_measured_percent": -0.7, "vCPU_hours": 0.52, "longest_run": "Our DFT code, HSE06+D3 relaxation (2 atoms, 9×9×9 k-mesh, 5 steps): 1.7 min on 16 vCPUs (AMD EPYC)"}, {"method": "HSEsol", "program": "our DFT code", "values": {"formation energy": -1.75}, "volume_above_measured_percent": 1.4, "vCPU_hours": 0.98, "longest_run": "Our DFT code, HSEsol relaxation (2 atoms, 9×9×9 k-mesh, 5 steps): 3.5 min on 16 vCPUs (AMD EPYC)"}, {"method": "PBE0", "program": "our DFT code", "values": {"formation energy": -1.767}, "volume_above_measured_percent": 4.3, "vCPU_hours": 0.78, "longest_run": "Our DFT code, PBE0 relaxation (2 atoms, 9×9×9 k-mesh, 4 steps): 2.8 min on 16 vCPUs (Intel Xeon)"}, {"method": "r²SCAN0", "program": "our DFT code", "values": {"formation energy": -1.939}, "volume_above_measured_percent": 4.7, "vCPU_hours": 0.39, "longest_run": "Our DFT code, r²SCAN0 relaxation (2 atoms, 9×9×9 k-mesh, 4 steps): 77 s on 16 vCPUs (AMD EPYC)"}, {"method": "r²SCANh", "program": "our DFT code", "values": {"formation energy": -1.838}, "volume_above_measured_percent": 4.9, "vCPU_hours": 0.22, "longest_run": "Our DFT code, r²SCANh relaxation (2 atoms, 9×9×9 k-mesh, 2 steps): 39 s on 16 vCPUs (AMD EPYC)"}]}, "without_a_value": [{"methods": ["HSE06 in VASP"], "why": "Our set-up doesn't run it."}, {"methods": ["r²SCAN in ABINIT"], "why": "Our set-up doesn't run it."}]}